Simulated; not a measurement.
{"formula": "Rb2LiVCl6", "space_group": "C2/m", "property": "band gap", "method": {"name": "HSE06, without phonons or spin–orbit coupling", "program": "dft", "known_error": "In our tests on 44 magnetic insulators of 3d metals, HSE06 missed the measured gap, mostly an edge of absorption, by 0.7 eV on average, and was usually too wide."}, "notes": ["The least direct gap is taken within one spin.", "Excitations within a partly filled d shell can absorb light far below this gap.", "Coordinates of k are in the reciprocal axes of the conventional cell.", "The remaining notes are on the crystal's structure and ground state.", "r²SCAN+U can choose the wrong magnetic order, or give one to a crystal that really has none.", "With a U, an order of the d orbitals can distort a crystal far more than it really does."], "caution": "The crystal's structure or ground state is in some doubt; see the notes after the results.", "values": {"band_gap_eV": 2.85, "gap_type": "indirect", "valence_top_at": "zone-boundary point k = (1, 0, 0)", "conduction_bottom_at": "Γ", "least_direct_gap_eV": 2.93, "least_direct_gap_at": "zone-boundary point k = (1, 0, 0)", "sizes_of_the_largest_moments_within_atomic_spheres_μB": {"V": 1.76}}, "structure": {"cell": {"a": 12.209, "b": 7.045, "c": 12.38, "beta": 109.17}, "sites": [["Rb", "4i", 0.1258, 0, 0.3775], ["Rb", "4i", 0.2916, 0, 0.8728], ["Li", "4i", 0.4132, 0, 0.2381], ["V", "2a", 0, 0, 0], ["V", "2d", 0, 0.5, 0.5], ["Cl", "4i", 0.1986, 0, 0.1208], ["Cl", "4i", 0.382, 0, 0.6219], ["Cl", "8j", 0.042, 0.2407, 0.8826], ["Cl", "8j", 0.1189, 0.2621, 0.6203]], "relaxed_in": "r²SCAN+U (U = 1 eV on V)", "starting_structure": "a calculated one from the Materials Cloud three-dimensional crystals database, as copied in the data set Massive Atomic Diversity"}, "ground_state": {"method": "r²SCAN+U", "program": "dft", "energy_above_hull_meV_per_atom": 0, "band_gap_eV": 1.4, "magnetic_order": "ferromagnetic", "kind_of_order_is_decided_in_this_method": false}, "notes_on_the_results": {"notes": ["Both edges belong to the majority spin.", "The remaining notes are on the crystal's structure and ground state.", "The crystal's structure is within 0.1 Å of space group R-3m.", "The crystal's relaxation began in space group R-3m with 20 atoms in the primitive cell, and didn't keep that symmetry.", "The magnetic order is undecided, since the lowest states are too close to rank with confidence. The spins lie 7.0 Å or more apart and hardly couple, so they would be paramagnetic at all but the lowest temperatures.", "The gap depends on the order: in r²SCAN+U and on the same k-points, another state, with opposed spins and no net moment, has a gap that is 0.10 eV wider."]}, "run_times": {"this_property": ["HSE06 single point with band energies (20 atoms, 15 k-points, bands at 6 k-points, spin-polarised): 84 s on 16 vCPUs (AMD EPYC)."]}}